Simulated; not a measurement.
{"formula": "In5GaSn4", "space_group": "P4/mmm", "property": "relaxed structure and formation energy", "method": {"name": "r²SCAN", "program": "dft", "known_error": "On alloys and other crystals with few anions or none in our tests, it missed measured formation enthalpies by 0.05 eV per atom and volumes by 1.5% on average. Its competing phases and elements may have used any of our builds. Put on one zero, their energies agreed within 0.13 meV per atom in nine of ten, but about one magnetic run in fifty ended in another state."}, "notes": ["The values with spin–orbit coupling rest on a further run, with no atom moved. All the others leave it out.", "The hull is built from a list of measured and predicted phases of these elements, in the same method. Most of those were relaxed by a learned potential and then loosely by DFT, which in a few left the potential's cell as it was.", "The states at the Fermi level are averaged over about 0.1 eV.", "A label such as In1 counts that element's sites, in the structure's order.", "The formation energy is relative to tetragonal In, α-Ga and grey Sn.", "Our list of phases has no other structure of this formula, so none was compared.", "r²SCAN puts grey tin, the reference for Sn, about 0.1 eV per atom too far below white tin, the metal (against the real difference in Mehl et al., arXiv:2010.07168). So a metal's formation energy can be about 0.1 eV too high for each Sn atom, as our fit to measured intermetallics also finds, with a wide scatter. That changes its energy above the hull only where elemental Sn is a competing phase."], "structure": {"cell": {"a": 4.063, "c": 15.846}, "sites": [["In", "1a", 0, 0, 0], ["In", "2g", 0, 0, 0.2028], ["In", "2g", 0, 0, 0.4049], ["Ga", "1d", 0.5, 0.5, 0.5], ["Sn", "2h", 0.5, 0.5, 0.1035], ["Sn", "2h", 0.5, 0.5, 0.3133]], "relaxed_in": "r²SCAN", "before_relaxation": {"source": "a calculated one from the Alexandria database", "space_group": "P4/mmm", "cell": {"a": 3.869, "c": 17.763}, "sites": [["In", "1a", 0, 0, 0], ["In", "2g", 0, 0, 0.2051], ["In", "2g", 0, 0, 0.4096], ["Ga", "1d", 0.5, 0.5, 0.5], ["Sn", "2h", 0.5, 0.5, 0.103], ["Sn", "2h", 0.5, 0.5, 0.3089]]}}, "values": {"formation_energy_eV_per_atom": 0.128, "energy_above_hull_meV_per_atom": 128, "cohesive_energy_eV_per_atom": 2.66, "band_gap_eV": 0.0, "states_at_fermi_level_per_eV_per_atom": 0.5, "unenhanced_sommerfeld_coefficient_mJ_per_K2_per_mol_of_atoms": 1.18, "density_g_per_cm3": 7.1, "volume_Å3_per_atom": 26.16, "magnetic_order": "none", "formation_energy_with_spin_orbit_eV_per_atom": 0.128, "band_gap_with_spin_orbit_eV": 0.0, "states_at_fermi_level_with_spin_orbit_per_eV_per_atom": 0.5, "dimensions_of_bonding": 3, "is_polar": false, "nearest_neighbours_Å": {"Ga–Sn": 2.96, "In–In": 3.01, "In–Sn": 3.22}, "neighbours": {"In1": "2 In at 3.21 Å and 8 Sn at 3.31 Å", "In2": "2 In at 3.20 and 3.21 Å and 8 Sn (4 at 3.28 and 4 at 3.36 Å)", "In3": "2 In at 3.01 and 3.20 Å, 4 Sn at 3.22 Å and 4 Ga at 3.24 Å", "Ga": "2 Sn at 2.96 Å and 8 In at 3.24 Å", "Sn1": "8 In (4 at 3.28 and 4 at 3.31 Å) and 2 Sn at 3.28 and 3.32 Å", "Sn2": "1 Ga at 2.96 Å, 8 In (4 at 3.22 and 4 at 3.36 Å) and 1 Sn at 3.32 Å"}, "lowest_mixture_of_other_formulas": [{"formula": "In", "share_of_atoms": 0.5}, {"formula": "Sn", "share_of_atoms": 0.4}, {"formula": "Ga", "share_of_atoms": 0.1}], "energy_above_that_mixture_meV_per_atom": 128}, "notes_on_the_results": {"notes": ["DFT reaches this structure both by itself and after a learned potential has taken the relaxation's first steps. No distortion of lower symmetry was looked for, except any that an order of spins or orbitals brings, so the crystal may be unstable against one.", "No lower state came from starting with parallel or opposed spins."]}, "run_times": {"relaxation_and_ground_state": ["The learned potential PET-MAD, first guess at the structure, which DFT may not use (10 atoms): 9 s on 4 vCPUs (Intel Xeon).", "r²SCAN single point, 15 runs (10 atoms): from 10 s (243 k-points, light settings) to 29 s (243 k-points, spin-polarised, light settings) on 4 vCPUs (AMD EPYC), summing to 4.6 min.", "r²SCAN single point, 4 runs (20 atoms, spin-polarised, light settings): from 8 s (72 k-points) to 17 s (100 k-points) on 16 vCPUs (AMD EPYC), summing to 45 s.", "r²SCAN relaxation, 5 runs (10 atoms): from 6 s (196 k-points, 2 steps) to 18 s (243 k-points, 12 steps) on 16 vCPUs (AMD EPYC), summing to 69 s.", "r²SCAN relaxation (10 atoms, 50 k-points, 7 steps): 13 s on 4 vCPUs (AMD EPYC).", "r²SCAN single point with band energies (10 atoms, 196 k-points, bands at 103 k-points): 9 s on 16 vCPUs (AMD EPYC).", "r²SCAN single point with density of states (10 atoms, 98 k-points, 784-point k-mesh for the density of states): 21 s on 4 vCPUs (AMD EPYC).", "r²SCAN+SOC single point with density of states (10 atoms, 98 k-points, 784-point k-mesh for the density of states): 27 s on 16 vCPUs (AMD EPYC).", "Together these used 61 vCPU-minutes."]}}